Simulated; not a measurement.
{"formula": "LiGe3SbTe5", "space_group": "R3m", "property": "relaxed structure and formation energy", "method": {"name": "r²SCAN+rVV10", "program": "dft", "known_error": "On compounds with a large volume per atom in our tests, it missed measured formation enthalpies by 0.06 eV per atom and volumes by 1.7% on average. Its competing phases and elements may have used any of our builds. Put on one zero, their energies agreed within 0.13 meV per atom in nine of ten, but about one magnetic run in fifty ended in another state."}, "notes": ["The values with spin–orbit coupling rest on a further run, with no atom moved. All the others leave it out.", "The hull is built from a list of measured and predicted phases of these elements, in the same method. Most of those were relaxed by a learned potential and then loosely by DFT, which in a few left the potential's cell as it was.", "A label such as Ge1 counts that element's sites, in the structure's order.", "Our list of phases has no other structure of this formula, so none was compared.", "The relaxed crystal is itself among the listed phases, one from the Materials Project.", "Without spin–orbit coupling, a narrow gap in r²SCAN+rVV10 of a compound of Sb, Te, Hg or Tl can be too wide as well as too narrow.", "With spin–orbit coupling a gap in r²SCAN+rVV10 is usually too narrow, so it needn't be nearer the real one than the gap without."], "structure": {"cell": {"a": 4.221, "c": 53.179}, "sites": [["Li", "3a", 0, 0, 0], ["Ge", "3a", 0, 0, 0.1959], ["Ge", "3a", 0, 0, 0.397], ["Ge", "3a", 0, 0, 0.7962], ["Sb", "3a", 0, 0, 0.6009], ["Te", "3a", 0, 0, 0.1018], ["Te", "3a", 0, 0, 0.3032], ["Te", "3a", 0, 0, 0.5013], ["Te", "3a", 0, 0, 0.7025], ["Te", "3a", 0, 0, 0.9003]], "relaxed_in": "r²SCAN+rVV10", "before_relaxation": {"source": "a calculated one from the Materials Project", "space_group": "R3m", "cell": {"a": 4.283, "c": 53.034}, "sites": [["Li", "3a", 0, 0, 0], ["Ge", "3a", 0, 0, 0.1937], ["Ge", "3a", 0, 0, 0.3934], ["Ge", "3a", 0, 0, 0.794], ["Sb", "3a", 0, 0, 0.5969], ["Te", "3a", 0, 0, 0.0986], ["Te", "3a", 0, 0, 0.2984], ["Te", "3a", 0, 0, 0.4981], ["Te", "3a", 0, 0, 0.6977], ["Te", "3a", 0, 0, 0.8953]]}}, "values": {"formation_energy_eV_per_atom": -0.218, "energy_above_hull_meV_per_atom": 33, "cohesive_energy_eV_per_atom": 3.13, "band_gap_eV": 0.81, "gap_is_direct": false, "least_direct_gap_eV": 0.85, "density_g_per_cm3": 5.98, "volume_Å3_per_atom": 27.35, "magnetic_order": "none", "formation_energy_with_spin_orbit_eV_per_atom": -0.21, "band_gap_with_spin_orbit_eV": 0.5, "least_direct_gap_with_spin_orbit_eV": 0.59, "dimensions_of_bonding": 3, "is_polar": true, "nearest_neighbours_Å": {"Ge–Te": 2.85, "Li–Te": 2.92, "Sb–Te": 3.03}, "neighbours": {"Li": "6 Te (3 at 2.92 and 3 at 3.09 Å) [LiTe₆ octahedron, angles 86 to 93°]", "Ge1, Ge2 and Ge3": "6 Te at 2.85 to 3.18 Å", "Sb": "6 Te (3 at 3.03 and 3 at 3.09 Å) [SbTe₆ octahedron, angles 86 to 93°]", "Te1 and Te3": "6 Ge at 2.85 to 3.18 Å", "Te2": "3 Li at 2.92 Å and 3 Sb at 3.09 Å", "Te4": "3 Ge at 2.85 Å and 3 Li at 3.09 Å", "Te5": "3 Sb at 3.03 Å and 3 Ge at 3.16 Å"}, "lowest_mixture_of_other_formulas": [{"formula": "GeSbTe3", "space_group": "R-3", "share_of_atoms": 0.5, "formation_energy_eV_per_atom": -0.108, "structure_is_by_analogy": true}, {"formula": "GeTe", "space_group": "R-3m", "share_of_atoms": 0.3, "formation_energy_eV_per_atom": -0.069, "structure_is_from": "Alexandria"}, {"formula": "Li2Te", "space_group": "Fm-3m", "share_of_atoms": 0.15, "formation_energy_eV_per_atom": -1.178, "structure_is_from": "the Materials Project"}, {"formula": "Ge", "share_of_atoms": 0.05}], "energy_above_that_mixture_meV_per_atom": 33}, "notes_on_the_results": {"notes": ["DFT reaches this structure both by itself and after a learned potential has taken the relaxation's first steps. No distortion of lower symmetry was looked for, except any that an order of spins or orbitals brings, so the crystal may be unstable against one.", "Through its 6 Te, Li shares edges with 6 Li, 3 Ge and 3 Sb, and corners with 3 Ge and 3 Sb. Through its 6 Te, Ge1 shares edges with 9 Ge and 3 Sb, and corners with 3 Ge (Ge–Te–Ge 171°) and 3 Sb. Through its 6 Te, Ge2 shares edges with 3 Li and 9 Ge, and corners with 3 Li and 3 Ge (Ge–Te–Ge 171°). Through its 6 Te, Ge3 shares edges with 12 Ge, and corners with 6 Ge (Ge–Te–Ge 171°). Through its 6 Te, Sb shares edges with 3 Li, 3 Ge and 6 Sb, and corners with 3 Li and 3 Ge.", "The formation energy is relative to bcc Li, diamond Ge, rhombohedral Sb and trigonal Te.", "No moments survive from a start with parallel spins.", "The band gap is indirect, from a point near k = (0.07, 0, 1.21) to the zone-boundary point k = (0, 0.5, 1). The least direct gap lies at a point near k = (0.05, 0, 1.11). Here k is in the reciprocal axes of the conventional cell."]}, "run_times": {"relaxation_and_ground_state": ["r²SCAN+rVV10 single point, 3 runs (10 atoms, 49 k-points): from 6 s to 16 s (spin-polarised) on 4 vCPUs, summing to 34 s.", "r²SCAN+rVV10 relaxation, 3 runs (10 atoms): from 12 s (49 k-points, 6 steps) to 50 s (169 k-points, 5 steps) on 4 vCPUs, summing to 86 s.", "r²SCAN+rVV10 single point with band energies, 4 runs (10 atoms, 100 k-points): from 9 s (bands at 19 k-points) to 36 s (bands at 64 k-points) on 4 vCPUs, summing to 88 s.", "r²SCAN+rVV10+SOC single point with band energies (10 atoms, 49 k-points, bands at 11 k-points): 2.6 min on 4 vCPUs (Intel Xeon).", "r²SCAN+rVV10+SOC single point with band energies (10 atoms, 49 k-points, with a search for the band edges over many further k-points): 4 s on one H100 GPU.", "Together these used 24 vCPU-minutes and 4 s of an H100."]}}